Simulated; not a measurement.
{"formula": "KLiMnN2", "space_group": "C2/m", "property": "relaxed structure and formation energy", "method": {"name": "r²SCAN", "program": "dft", "known_error": "On magnetic metals in our tests, it missed measured formation enthalpies by 0.08 eV per atom and volumes by 2% on average. Its competing phases and elements may have used any of our builds. Put on one zero, their energies agreed within 0.13 meV per atom in nine of ten, but about one magnetic run in fifty ended in another state."}, "notes": ["A learned potential took the relaxation's first steps, and DFT finished it. No distortion of lower symmetry was looked for, except any that an order of spins or orbitals brings, so the crystal may be unstable against one.", "The hull is built from a list of measured and predicted phases of these elements, in the same method. Most of those were relaxed by a learned potential and then loosely by DFT, which in a few left the potential's cell as it was.", "In our tests the cohesive energies of 22 transition metals missed by 0.4 eV per atom on average, and a compound carries its elements' errors in proportion.", "The states at the Fermi level are averaged over about 0.1 eV.", "A label such as N1 counts that element's sites, in the structure's order.", "The formation energy is relative to bcc K, bcc Li, antiferromagnetic δ-Mn (lower in r²SCAN than its usual form) and N₂ molecules.", "Our list of phases has no other structure of this formula, so none was compared.", "r²SCAN can give a metal moments that are too large, or that the real one lacks, and can choose the wrong order."], "caution": "Some of these results are doubtful; see the notes after them.", "structure": {"cell": {"a": 10.846, "b": 3.301, "c": 7.569, "beta": 100.84}, "sites": [["K", "4i", 0.1479, 0, 0.1401], ["Li", "4i", 0.1909, 0, 0.5495], ["Mn", "4i", 0.4461, 0, 0.3391], ["N", "4i", 0.1002, 0, 0.7644], ["N", "4i", 0.3858, 0, 0.5555]], "relaxed_in": "r²SCAN", "before_relaxation": {"source": "a calculated one from the Alexandria database", "space_group": "C2/m", "cell": {"a": 11.028, "b": 3.26, "c": 7.554, "beta": 100.95}, "sites": [["K", "4i", 0.144, 0, 0.1352], ["Li", "4i", 0.1935, 0, 0.5573], ["Mn", "4i", 0.4481, 0, 0.3476], ["N", "4i", 0.0932, 0, 0.7562], ["N", "4i", 0.3862, 0, 0.5612]]}}, "values": {"formation_energy_eV_per_atom": -0.455, "energy_above_hull_meV_per_atom": 34, "cohesive_energy_eV_per_atom": 3.5, "band_gap_eV": 0.0, "states_at_fermi_level_per_eV_per_atom": 0.26, "unenhanced_sommerfeld_coefficient_mJ_per_K2_per_mol_of_atoms": 0.61, "density_g_per_cm3": 3.22, "volume_Å3_per_atom": 13.31, "magnetic_order": "antiferromagnetic", "kind_of_order_is_decided_in_this_method": true, "net_moment_μB_per_formula_unit": 0.0, "dimensions_of_bonding": 3, "is_polar": false, "nearest_neighbours_Å": {"Mn–N": 1.85, "Li–N": 1.95, "K–N": 2.79}, "neighbours": {"K": "6 N at 2.79 to 3.16 Å and 3 Li (1 at 3.05 and 2 at 3.12 Å) [1 more N at 3.67 Å]", "Li": "4 N (2 at 1.95, 1 at 2.05 and 1 at 2.11 Å) [LiN₄, with angles of 95, 111, 116 and 128°]", "Mn": "4 N (1 at 1.85, 2 at 1.86 and 1 at 1.87 Å), 2 Li at 2.47 Å and 1 Mn at 2.50 Å [MnN₄, with angles of 96, 105, 110 and 126°]", "N1": "2 Mn at 1.86 Å (126° apart), 1 Li at 2.05 Å and 4 K (1 at 2.79, 1 at 2.92 and 2 at 3.16 Å)", "N2": "2 Mn at 1.85 and 1.87 Å, 3 Li (2 at 1.95 and 1 at 2.11 Å) and 2 K at 2.91 Å"}, "shortest_distances_of_other_pairs_Å": {"Li–Li": 2.3, "K–K": 3.3, "K–Mn": 3.3}, "lowest_mixture_of_other_formulas": [{"formula": "K3MnN3", "space_group": "C2/m", "share_of_atoms": 0.4, "formation_energy_eV_per_atom": -0.31, "structure_is_by_analogy": true}, {"formula": "Li7MnN4", "space_group": "P-43n", "share_of_atoms": 0.343, "formation_energy_eV_per_atom": -0.674}, {"formula": "MnN", "space_group": "Fm-3m", "share_of_atoms": 0.229, "formation_energy_eV_per_atom": -0.587, "structure_is_from": "the Materials Project"}, {"formula": "K", "share_of_atoms": 0.029}], "energy_above_that_mixture_meV_per_atom": 34}, "notes_on_the_results": {"notes": ["Through its 4 N, Li shares edges with 2 Li and 2 Mn, and corners with 2 Li (Li–N–Li 116°) and 4 Mn. Through its 4 N, Mn shares edges with 2 Li and 1 Mn, and corners with 4 Li and 2 Mn (Mn–N–Mn 126°). That count leaves out K.", "Its electrons could fill whole bands, but these overlap the next by at least 1.69 eV.", "Without a U, r²SCAN may turn an insulating nitride with moments into a metal: in our tests HSE06 opened a gap of over 0.3 eV in 12 of 40 such metals."]}, "run_times": {"relaxation_and_ground_state": ["The learned potential PET-OMat, first guess at the structure, which DFT may not use (10 atoms): 10 s on 4 vCPUs (AMD EPYC).", "r²SCAN single point, 2 runs (10 atoms): 15 s (384 k-points, light settings) and 17 s (80 k-points, spin-polarised) on 4 vCPUs (Intel Xeon).", "r²SCAN single point, 30 runs (spin-polarised): from 10 s (10 atoms, 400 k-points, light settings) to 43 s (10 atoms, 750 k-points) on 16 vCPUs, summing to 10 min.", "r²SCAN relaxation, 8 runs (spin-polarised): from 10 s (10 atoms, 375 k-points, 6 steps) to 43 s (20 atoms, 192 k-points, 7 steps) on 16 vCPUs, summing to 3.8 min.", "r²SCAN single point with band energies (10 atoms, 750 k-points, bands at 447 k-points, spin-polarised): 48 s on 16 vCPUs (Intel Xeon).", "Together these used 4.0 vCPU-hours."]}}